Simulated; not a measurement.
{"formula": "Cs2KNpCl6", "space_group": "R-3m", "property": "magnetic ordering temperature, exchange couplings and magnons", "method": {"name": "r²SCAN+U (U = 1 eV on Np) fit to collinear orders' energies, with a classical Monte Carlo", "program": "The DFT code and UppASD 6.0.2", "known_error": "Our tests had too few crystals with such spins to give its error."}, "notes": ["These values belong to the calculated collinear order, which may well not be the real one, and another order would have others.", "The couplings are from the energies of collinear orders, with the relaxed crystal held. 10 runs were made, in cells of up to 40 atoms. The k-meshes have 9 to 18 points.", "The remaining notes are on the crystal's structure and ground state.", "The ground state's moments on neptunium are the spins alone, without the orbital moments that spin–orbit coupling brings. The real moments on neptunium, and their order, may be quite different, or they may vanish.", "r²SCAN+U can choose the wrong magnetic order, or give one to a crystal that really has none."], "caution": "Some of these results are doubtful; see the notes after them.", "values": {"curie_temperature_K": null}, "structure": {"cell": {"a": 8.066, "c": 19.801}, "sites": [["Cs", "6c", 0, 0, 0.2592], ["K", "3a", 0, 0, 0], ["Np", "3b", 0, 0, 0.5], ["Cl", "18h", 0.1568, 0.8432, 0.5826]], "relaxed_in": "r²SCAN+U (U = 1 eV on Np)", "starting_structure": "a calculated one from the Open Quantum Materials Database"}, "ground_state": {"method": "r²SCAN+U", "program": "dft", "energy_above_hull_meV_per_atom": 22, "magnetic_order": "ferromagnetic", "kind_of_order_is_decided_in_this_method": false}, "notes_on_the_results": {"notes": ["The fit is too poor for any of the figures below to be given as a value. Such a misfit comes from couplings of more than two spins, from orbitals that are filled differently in different orders, or from longer couplings than could be fitted.", "They are fitted to E = −Σ J e·e over pairs of unit vectors, so a positive J favours parallel spins. There are 2 couplings, out to 8.1 Å, which take in those of longer bonds. Of the couplings, 1 is too small to tell from none, and taken as none. The fit misses the energies by 0.00 meV per spin, where those energies span 0.02 meV per spin. The spins are Np 4.0 μB, by the orders' net moments. Spin–orbit coupling is left out, and the functional describes the f moments of Np badly, so what follows may be far from the truth.", "No coupling reaches 0.01 meV, so its spins are as good as free, and there are no values.", "The remaining notes are on the crystal's structure and ground state.", "The magnetic order is undecided, since the lowest states are too close to rank with confidence. The spins lie 8.1 Å or more apart and hardly couple, so they would be paramagnetic at all but the lowest temperatures."]}, "run_times": {"this_property": ["r²SCAN+U single point, 6 runs (spin-polarised): from 23 s (20 atoms, 18 k-points) to 1.8 min (40 atoms, 12 k-points) on 16 vCPUs (Intel Xeon), summing to 6.4 min.", "r²SCAN+U single point, 4 runs (20 atoms, spin-polarised): from 46 s (16 k-points) to 83 s (15 k-points) on 4 vCPUs (Intel Xeon), summing to 4.1 min.", "Together these used 2.0 vCPU-hours."]}}